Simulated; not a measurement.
{"formula": "WRh3Zn2", "space_group": "P4/mmm", "property": "electric field gradients and quadrupole couplings", "method": {"name": "r²SCAN", "program": "dft", "known_error": "In our tests on 74 crystals, 83 quadrupole couplings of various elements lay typically 10% from the measured ones, and within 25% four times in five, though small ones can be far off."}, "notes": ["The gradients are for atoms at rest. Vzz is the tensor's principal value of largest size. A coupling is the size of eQVzz/h, for the isotope's tabulated quadrupole moment Q (Stone, IAEA, INDC(NDS)-0833, 2021). A site's number counts its element's sites in the structure's order.", "Spin–orbit coupling is left out, which can move the gradients at and beside W. In our tests it moved some heavy elements' by next to nothing, and Bi's in Bi₂Se₃ by over half.", "We haven't compared a gradient at W with measurement, so the known error doesn't cover it."], "caution": "Some of these results are doubtful; see the notes after them.", "structure": {"cell": {"a": 2.847, "c": 10.174}, "sites": [["W", "1a", 0, 0, 0], ["Rh", "1d", 0.5, 0.5, 0.5], ["Rh", "2h", 0.5, 0.5, 0.1767], ["Zn", "2g", 0, 0, 0.3429]], "relaxed_in": "r²SCAN", "starting_structure": "a calculated one from the Alexandria database"}, "values": {"sites": {"W": {"Vzz_1e21_V_per_m2": 1.78, "asymmetry": 0.0}, "Rh1": {"Vzz_1e21_V_per_m2": 4.03, "asymmetry": 0.0}, "Rh2": {"Vzz_1e21_V_per_m2": 4.4, "asymmetry": 0.0}, "Zn": {"Vzz_1e21_V_per_m2": -0.24, "asymmetry": 0.0, "Vzz_axis": "along c", "isotope": "67Zn", "quadrupole_coupling_size_MHz": 0.708, "highest_NQR_line_MHz": 0.213}}}, "ground_state": {"method": "r²SCAN", "program": "dft", "energy_above_hull_meV_per_atom": 37, "magnetic_order": "none"}, "notes_on_the_results": {"notes": ["At W, Rh1 and Rh2, a coarser mesh of k-points may change the gradient by up to a quarter, or by 0.04 × 10²¹ V/m² where it is small."]}, "run_times": {"this_property": ["r²SCAN single point with electric field gradients (6 atoms, 4,800 k-points): 13 s on 16 vCPUs (AMD EPYC).", "r²SCAN single point with electric field gradients (6 atoms, 2,312 k-points): 20 s on 4 vCPUs (AMD EPYC).", "Together these used 4.8 vCPU-minutes."]}}